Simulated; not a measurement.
{"formula": "Cs4CaMn3F12", "space_group": "Im-3m", "property": "effective masses", "method": {"name": "r²SCAN+U without spin–orbit coupling or phonons, as the bare bands' conductivity masses, averaged over each edge's carriers at 300 K", "program": "The DFT code and BoltzTraP2 26.3.1"}, "notes": ["The distance to the next band is the least at one k-point, among the states within 0.1 eV of the edge.", "The moments are held in their order, which a real crystal may have lost at 300 K. Another order, even of nearly the same energy, can halve or double a heavy mass.", "The calculated cell is nearly 8 copies of a smaller one. That folds the bands, so the next band can be the same one, brought from another wavevector.", "These masses can depend strongly on the U, and with the same U two codes differed by a quarter in one of our tests. Real carriers in such a crystal may hop as small polarons, which are left out.", "The remaining notes are on the crystal's structure and ground state.", "In our tests on five chlorides and bromides, the gap in r²SCAN with a U was up to 1.5 eV too narrow. We have tested no fluoride, whose gap may be several eV too narrow.", "r²SCAN+U can choose the wrong magnetic order, or give one to a crystal that really has none."], "caution": "Some of these results are doubtful; see the notes after them.", "structure": {"cell": {"a": 8.755}, "sites": [["Cs", "8c", 0.25, 0.25, 0.25], ["Ca", "2a", 0, 0, 0], ["Mn", "6b", 0, 0.5, 0.5], ["F", "12d", 0.25, 0, 0.5], ["F", "12e", 0.2582, 0, 0]], "relaxed_in": "r²SCAN+U (U = 1.7 eV on Mn)", "starting_structure": "a calculated one from the Alexandria database"}, "values": {"electron_mass_mₑ": 0.48, "electron_density_of_states_mass_mₑ": 0.48, "effective_density_of_conduction_states_at_300_K_per_cm3": 8.3e+18, "distance_to_the_next_conduction_band_of_its_spin_eV": 0.64, "hole_mass_mₑ": 8.1, "hole_density_of_states_mass_mₑ": 13, "effective_density_of_valence_states_at_300_K_per_cm3": 1.2e+21, "distance_to_the_next_valence_band_of_its_spin_eV": 0.0}, "ground_state": {"method": "r²SCAN+U", "program": "dft", "energy_above_hull_meV_per_atom": 2, "magnetic_order": "antiferromagnetic"}, "notes_on_the_results": {"notes": ["Three bands of one spin meet at the valence top, to within 5 meV."], "on_the_method": {"known_error": "We have no test on magnets or on bands as narrow as its holes', whose masses depend strongly on the functional and the U, and whose real carriers often hop as small polarons."}}, "run_times": {"this_property": ["r²SCAN+U single point with band energies, 7 runs (40 atoms, 54 k-points, spin-polarised): from 20 s (bands at 21 k-points) to 6.2 min (bands at 160 k-points) on 16 vCPUs, summing to 21 min.", "BoltzTraP2, band interpolation and Boltzmann transport (40 atoms, 14 bands, 77 irreducible k-points): 5 s on 4 vCPUs (Intel Xeon).", "Together these used 5.7 vCPU-hours."]}}